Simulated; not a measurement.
{"formula": "C8H13CdCl2N5O4", "space_group": "P-1", "property": "doping limits", "method": {"name": "r²SCAN+rVV10 supercells of the charged native defects, at one k-point, corrected for their size, and set against HSE06's band edges", "program": "VASP 6.6.1, with our DFT code for the band edges and the permittivity, and pydefect 0.10.1 for the correction", "known_error": "Where two crystals' limits differed by 0.75 eV or more, the one with the lower value had reached the higher measured carrier density in 26 of 26 p-type pairs, mostly against three oxides, and 36 of 47 n-type ones, and in wide gaps the limits can be too hopeful by 0.7 eV or more."}, "notes": ["A limit is the Fermi level at which the first of these native defects costs nothing, and says nothing of whether a dopant dissolves or is shallow. The growth may be as rich in Cl as the element is at 0 K, and isn't limited by the hot gas.", "The remaining notes are on the crystal's structure and ground state.", "The gap in r²SCAN+rVV10 is typically 20 to 30% too narrow, by our tests."], "structure": {"cell": {"a": 7.259, "b": 7.752, "c": 12.328, "alpha": 85.18, "beta": 75.62, "gamma": 79.28}, "sites": [["Cd", "2i", 0.2238, 0.4909, 0.0576], ["C", "2i", 0.0335, 0.2093, 0.7803], ["C", "2i", 0.0781, 0.6003, 0.6139], ["C", "2i", 0.0795, 0.4342, 0.6707], ["C", "2i", 0.2013, 0.2907, 0.6156], ["C", "2i", 0.2748, 0.9697, 0.6735], ["C", "2i", 0.3164, 0.4438, 0.4617], ["C", "2i", 0.3818, 0.0933, 0.1494], ["C", "2i", 0.4223, 0.9597, 0.8266], ["O", "2i", 0.0215, 0.2554, 0.3536], ["O", "2i", 0.2163, 0.9242, 0.4087], ["O", "2i", 0.3087, 0.2703, 0.1816], ["O", "2i", 0.4489, 0.95, 0.7072], ["N", "2i", 0.024, 0.6204, 0.226], ["N", "2i", 0.1689, 0.1478, 0.687], ["N", "2i", 0.2031, 0.5934, 0.5087], ["N", "2i", 0.3218, 0.2873, 0.5143], ["N", "2i", 0.4287, 0.4596, 0.3578], ["H", "2i", 0.0154, 0.877, 0.1491], ["H", "2i", 0.1214, 0.0306, 0.4074], ["H", "2i", 0.1812, 0.8823, 0.7234], ["H", "2i", 0.2077, 0.7138, 0.4654], ["H", "2i", 0.1946, 0.2693, 0.2458], ["H", "2i", 0.2836, 0.0068, 0.1957], ["H", "2i", 0.3109, 0.9409, 0.585], ["H", "2i", 0.3397, 0.9633, 0.3774], ["H", "2i", 0.3271, 0.8681, 0.8693], ["H", "2i", 0.3589, 0.0932, 0.8532], ["H", "2i", 0.3927, 0.0845, 0.0601], ["H", "2i", 0.4029, 0.5684, 0.3087], ["H", "2i", 0.4716, 0.3467, 0.3156], ["Cl", "2i", 0.0318, 0.7177, 0.9451], ["Cl", "2i", 0.4901, 0.6517, 0.0994]], "relaxed_in": "r²SCAN+rVV10", "starting_structure": "a measured one from the Crystallography Open Database"}, "values": {"host_band_gap_eV": 4.45, "p_type_limit_above_valence_band_eV": null, "n_type_limit_below_conduction_band_eV": null, "growth_for_these_limits": "the only one that competing phases leave", "are_only_lower_bounds": true}, "ground_state": {"method": "r²SCAN+rVV10", "program": "our DFT code", "energy_above_hull_meV_per_atom": 163, "magnetic_order": "none"}, "notes_on_the_results": {"notes": ["The limits are from vacancies of Cd, C, O, N, H and Cl; the vacancies of whole C₈N₅H₁₁O₃ and H₂O groups; interstitial Cd, C, O, N, H and Cl; the antisites Cd on C, Cd on O, Cd on N, Cd on H, Cd on Cl, C on Cd, C on O, C on N, C on H, C on Cl, O on Cd, O on C, O on N, O on H, O on Cl, N on Cd, N on C, N on O, N on H, N on Cl, H on Cd, H on C, H on O, H on N, H on Cl, Cl on Cd, Cl on C, Cl on O, Cl on N and Cl on H. Of the sites of C, O, N and H, only three each were calculated. Net charges are in brackets, with any spin. The elements' usual charges are no guide here, so each is taken with its electrons paired at growing charges of both signs, up to one that is too great for it, and beyond 4 only as far as its ions' full charges lead. Unpaired electrons are tried where one of those states has a level for them. A listed state needn't be the defect's stable one anywhere in the gap, and at a high charge may include carriers that the host traps beside it. A defect that rebuilds its bonds in a way that wasn't calculated may cost less, which would make a limit too hopeful. No group was calculated as an interstitial. The supercell has 132 atoms, and its images lie 9.6 Å apart. There, at one mean-value k-point, away from Γ, VASP relaxed 848 defect structures with PBEsol, and then, with r²SCAN+rVV10, each defect's best at each charge that it held. A relaxation stops, often at its first step in the second functional, once it is predicted to gain under 4 meV more in the first or 8 meV in the second, and that gain is counted. One that runs out of steps may have up to 50 meV left. The size correction (after Kumagai and Oba) uses a static permittivity of 3.9 to 5.0 by axis.", "Aligned by the mean electrostatic potential, HSE06's valence-band top lies 0.39 eV below r²SCAN+rVV10's, and its conduction-band bottom 0.41 eV above r²SCAN+rVV10's, whose gap is 3.65 eV with the supercell's settings. HSE06 can make a gap this wide too narrow, and both limits too hopeful. In our tests the limits were up to 0.7 eV too hopeful in main-group oxides and nitrides, and the gaps fell shortest in salts, while those of titanates and a tantalate were about right. The chemical potentials are bounded by the crystal's competing phases, calculated in our DFT code with r²SCAN+rVV10 at 0 K, and by H₂, N₂ and O₂ at 1000 K and 1 bar, with free energies from CODATA and the NIST-JANAF tables. Any lower form of its own formula is ignored. These energies put the crystal 162 meV per atom above its competing phases of other formulas, so it is taken as level with them, which narrows the chemical potentials' range or fixes them. No growth is in equilibrium with so unstable a crystal. Its own atoms' chemical potentials are on average 0.16 eV higher than those that are used, and one element's may be many times that, which could shift a limit either way.", "p-type limit: not settled, since a calculation gave no energy for N on Cl (2+) and the atoms didn't settle around one form of H on C (+), which might pin first. The structures that did settle put it at 1.09 eV or more, counted from the valence-band top into the gap. With the Fermi level at that value, the Cl vacancy (+) costs nothing. This is with chemical potentials, counted from the elements at 0 K, of −0.87 eV for Cd, 0.00 eV for C, −2.29 eV for O, 0.00 eV for N, −0.58 eV for H and −1.93 eV for Cl, in equilibrium with elemental C, solid CdCO₃ from the Materials Project, solid C₃H₆N₆, solid NH₄Cl from the Materials Project and solid NH₄CH₂O₂N from the Materials Project. By these energies the crystal can't form from H₂, N₂ and O₂ at 1000 K and 1 bar (−0.71 eV for H, −1.03 eV for N and −1.10 eV for O).", "In that growth, with the Fermi level at the valence-band top, the formation energies, in the order in which the donors would pin it, are −1.09 eV for the Cl vacancy (+), −0.69 eV for N on C (+), −0.36 eV for interstitial H (+), −0.58 eV for interstitial Cd (2+), 0.00 eV for Cd on H (+), 0.17 eV for the H vacancy (+), 0.47 eV for H on C (+), 0.47 eV for Cl on O (+), 0.62 eV for Cd on Cl (+), 0.64 eV for O on N (+), 1.61 eV for Cl on N (2+), 0.88 eV for interstitial Cd (+, spin 1/2), 0.97 eV for H on O (+), 1.37 eV for O on H (+), 3.26 eV for Cd on C (2+), 3.32 eV for C on H (2+, spin 1/2), 1.85 eV for C on N (+), 1.94 eV for Cd on C (+, spin 1/2), 3.96 eV for interstitial O (2+), 6.40 eV for C on Cl (3+), 2.23 eV for interstitial Cl (+), 4.51 eV for interstitial C (2+), 2.28 eV for the N vacancy (+), 2.51 eV for interstitial N (+), 2.60 eV for interstitial O (+, spin 1/2), 2.90 eV for Cd on N (+), 3.14 eV for Cl on N (+, spin 1/2), 3.15 eV for Cl on C (+), 3.18 eV for C on H (+), 7.31 eV for N on Cd (2+, spin 1/2), 4.24 eV for C on Cl (+), 4.65 eV for interstitial C (+, spin 1/2), 6.77 eV for N on Cd (+) and 7.73 eV for O on Cd (+, spin 1/2). Where a defect costs more at a greater charge, by these energies it never takes that charge with the Fermi level in the gap. For the Cd vacancy (2+), the C vacancy (2+), a lower form of the N vacancy (+), a lower form of interstitial C (2+), interstitial C (4+), a lower form of interstitial N (+), a lower form of interstitial H (+), a lower form of Cd on C (2+), Cd on C (4+), Cd on C (3+), Cd on O (2+), a lower form of Cd on N (+), Cd on N (3+), Cd on Cl (3+), Cd on Cl (2+), C on Cd (2+), C on O (2+), a lower form of C on H (+), C on H (3+), a lower form of C on Cl (3+), O on C (2+), a lower form of N on Cd (+), N on O (+), N on H (2+), H on C (3+), a lower form of H on O (+), H on N (2+), Cl on Cd (+) and a lower form of Cl on C (+) there is only a rough estimate from PBEsol, by which each would pin the Fermi level later. Around the Cl vacancy (+), its 4 nearest H (at first 2.56 to 3.06 Å away) move by up to 0.1 Å outwards and 0.3 Å inwards, and its 2 nearest Cd (at first 2.61 to 2.66 Å away) move about 0.35 Å outwards.", "n-type limit: not settled, since a calculation gave no energy for the Cd vacancy (4−) and the atoms didn't settle around the C₈N₅H₁₁O₃ vacancy (2−), which might pin first. The structures that did settle put it at 2.44 eV or more, counted from the conduction-band bottom into the gap. With the Fermi level at that value, N on O (−) costs nothing. This is in the same growth.", "In that growth, with the Fermi level at the conduction-band bottom, the formation energies, in the order in which the acceptors would pin it, are −2.44 eV for N on O (−), −1.89 eV for O on H (−), −1.59 eV for the H vacancy (−), −1.02 eV for C on N (−), −1.69 eV for the Cd vacancy (2−), −0.62 eV for interstitial Cl (−), −0.83 eV for C on O (2−), −1.10 eV for Cl on Cd (3−), −0.29 eV for interstitial H (−), −0.37 eV for N on H (2−), 0.03 eV for Cl on H (2−), 0.16 eV for H on C (−), 0.24 eV for O on Cl (−), 0.25 eV for the Cl vacancy (−), 0.28 eV for C on O (−, spin 1/2), 0.34 eV for N on H (−, spin 1/2), 0.36 eV for interstitial N (−), 0.40 eV for Cl on O (−), 0.84 eV for the C vacancy (2−), 1.06 eV for H on N (2−), 1.15 eV for Cl on N (2−), 1.19 eV for Cd on C (2−), 2.22 eV for H on N (3−, spin 1/2), 3.23 eV for H on N (4−), 1.77 eV for O on C (2−), 0.98 eV for the C vacancy (−, spin 1/2), 2.28 eV for interstitial Cd (2−), 3.55 eV for Cd on Cl (3−), 2.48 eV for N on Cl (2−), 1.45 eV for H on N (−, spin 1/2), 2.93 eV for Cd on Cl (2−, spin 1/2), 1.52 eV for the N vacancy (−), 1.54 eV for the Cd vacancy (−, spin 1/2), 1.83 eV for O on C (−, spin 1/2), 3.73 eV for C on Cd (2−), 3.78 eV for Cd on O (2−), 1.96 eV for N on C (−), 6.14 eV for C on Cl (3−), 2.07 eV for Cd on H (−), 4.16 eV for interstitial C (2−), 2.10 eV for Cd on C (−, spin 1/2), 2.26 eV for N on Cl (−, spin 1/2), 2.33 eV for O on N (−), 4.69 eV for C on Cl (2−, spin 1/2), 2.35 eV for interstitial Cd (−, spin 1/2), 2.45 eV for Cl on Cd (−), 2.49 eV for Cd on Cl (−), 2.60 eV for Cl on N (−, spin 1/2), 5.46 eV for Cd on N (2−, spin 1/2), 3.13 eV for Cd on O (−, spin 1/2), 3.56 eV for C on H (−), 3.72 eV for interstitial C (−, spin 1/2), 3.86 eV for C on Cd (−, spin 1/2), 4.56 eV for C on Cl (−, spin 1), 4.60 eV for N on Cd (−) and 4.72 eV for Cd on N (−). Where a defect costs more at a greater charge, by these energies it never takes that charge with the Fermi level in the gap. For a lower form of the C vacancy (2−), the C vacancy (4−), the N vacancy (3−), a lower form of interstitial C (2−), interstitial O (2−), interstitial N (3−), Cd on C (4−), a lower form of Cd on O (2−), Cd on O (4−), a lower form of Cd on N (−), a lower form of Cd on H (−), Cd on H (3−), C on Cd (4−), a lower form of C on O (2−), a lower form of C on H (−), C on H (3−), a lower form of C on Cl (−, spin 1), a lower form of C on Cl (3−), O on Cd (2−), O on Cd (4−), a lower form of O on C (2−), a lower form of O on N (−), O on N (3−), N on Cd (3−), a lower form of N on C (−), a lower form of N on H (2−), a lower form of N on Cl (2−), H on Cd (−), a lower form of H on C (−), H on C (3−), H on O (−), Cl on Cd (2−), Cl on C (−), Cl on C (3−), Cl on C (5−), a lower form of Cl on O (−), Cl on O (3−), Cl on N (4−), a lower form of Cl on H (2−) and Cl on H (4−) there is only a rough estimate from PBEsol, by which each would pin the Fermi level later. N on O (−) has 1 H at 1.03 Å and 2 C at 1.43 to 1.46 Å, where O had 2 C at 1.40 to 1.44 Å, and lies 0.3 Å off the site, and 2 H atoms have moved 0.8 to 1.0 Å towards the defect's site.", "The Cd vacancy (4+), the Cd vacancy (3+), the C vacancy (4+), the C vacancy (3+), the O vacancy (2+), the O vacancy (+), the N vacancy (3+), the N vacancy (2+), the H vacancy (3+), the H vacancy (2+), the Cl vacancy (3+), the Cl vacancy (2+), the C₈N₅H₁₁O₃ vacancy (2+), the H₂O vacancy (2+), the H₂O vacancy (+), interstitial Cd (4+), interstitial Cd (3+), interstitial O (4+), interstitial N (3+), interstitial H (3+), interstitial H (2+), interstitial Cl (3+), interstitial Cl (2+), Cd on O (4+), Cd on N (5+), Cd on N (4+), Cd on H (3+), Cd on H (2+), C on Cd (4+), C on Cd (3+), C on O (4+), C on O (3+), C on N (3+), C on N (2+), C on Cl (5+), O on Cd (2+), O on C (4+), O on C (3+), O on N (3+), O on H (3+), O on H (2+), O on Cl (+), N on Cd (3+), N on C (3+), N on C (2+), N on O (3+), N on O (2+), N on H (4+), N on H (3+), N on Cl (4+), H on Cd (+), H on O (3+), H on O (2+), H on N (4+), H on N (3+), H on Cl (2+), Cl on Cd (3+), Cl on Cd (2+), Cl on C (3+), Cl on C (2+), Cl on O (3+), Cl on O (2+), Cl on N (4+), Cl on N (3+), Cl on H (2+) and Cl on H (+) are left out, since each doesn't hold that charge here, and takes electrons from the valence band or from distant atoms. The O vacancy (2−), the O vacancy (−), the H vacancy (3−), the H vacancy (2−), the Cl vacancy (3−), the Cl vacancy (2−), the C₈N₅H₁₁O₃ vacancy (4−), the C₈N₅H₁₁O₃ vacancy (3−), the H₂O vacancy (2−), the H₂O vacancy (−), interstitial Cd (4−), interstitial Cd (3−), interstitial C (4−), interstitial C (3−), interstitial O (4−), interstitial O (3−), interstitial H (3−), interstitial H (2−), interstitial Cl (3−), Cd on N (3−), C on O (4−), C on O (3−), C on N (3−), C on N (2−), O on C (4−), O on C (3−), O on H (3−), O on H (2−), O on Cl (3−), O on Cl (2−), N on C (3−), N on C (2−), N on O (3−), N on O (2−), N on H (4−), N on H (3−), N on Cl (4−), H on Cd (3−), H on O (3−), H on O (2−), H on Cl (2−), H on Cl (−) and Cl on H (−) are left out, since each doesn't hold that charge here, and gives electrons to the conduction band or to distant atoms. Interstitial O (3+), interstitial N (2+), Cd on O (3+), C on Cl (2+), C on Cl (4+), O on N (2+), N on Cl (3+), H on Cl (+), interstitial Cl (2−), N on Cd (5−), N on Cl (3−) and H on Cd (2−) are left out, since each gave no energy, so a limit may in truth lie deeper in the gap. Whether a defect holds a charge was tested only in PBEsol or r²SCAN, so a state that is left out might be held with the Fermi level between r²SCAN's band edge and HSE06's. One of the runs for each of the N vacancy (3+), the H vacancy (+), interstitial C (2+), interstitial C (4+), interstitial O (2+), interstitial N (+), interstitial N (3+), interstitial Cl (3+), Cd on C (2+), Cd on C (4+), Cd on O (4+), Cd on N (3+), Cd on N (5+), C on Cd (4+), C on O (2+), C on N (+), C on N (3+), C on H (3+), C on H (2+, spin 1/2), C on Cl (3+), O on C (2+), O on C (4+), O on N (3+), O on H (+), O on H (3+), O on Cl (+), N on H (2+), N on H (4+), N on Cl (4+), H on C (+), H on N (2+), H on N (4+), Cl on C (3+), Cl on O (3+), the C vacancy (2−), the C vacancy (4−), interstitial O (4−), interstitial N (3−), Cd on C (4−), Cd on O (2−), Cd on N (3−), C on Cd (2−), C on O (4−), C on H (3−), C on Cl (3−), O on Cd (4−), N on Cd (3−), N on C (3−), N on O (3−), N on H (4−), H on Cd (3−), H on C (3−), H on O (3−), Cl on Cd (2−), Cl on C (−), Cl on C (3−), Cl on O (3−) and Cl on N (4−) gave no usable energy, so a cheaper form may have been missed. A hole or an electron in a wide orbital that is made of a band's own states is taken to move with that band's edge from r²SCAN to HSE06. The formation energies above include that change, which is 0.79 eV for C on Cl (3+), 0.39 eV for O on Cd (+, spin 1/2), 0.79 eV for O on H (+), 0.39 eV for N on Cd (2+, spin 1/2), 0.39 eV for the Cd vacancy (−, spin 1/2), 0.41 eV for Cd on N (2−, spin 1/2) and 0.41 eV for Cl on N (−, spin 1/2)."]}, "run_times": {"this_property": ["Our DFT code, r²SCAN single point, 2 runs (66 atoms): 11 s (18 k-points) and 28 s (75 k-points) on 16 vCPUs (AMD EPYC).", "Our DFT code, r²SCAN single point with band energies, 3 runs (66 atoms): from 13 s (18 k-points, bands at 15 k-points) to 38 s (18 k-points, bands at 94 k-points) on 16 vCPUs, summing to 84 s.", "Our DFT code, HSE06 single point (66 atoms, 12 k-points): 2.3 min on 32 vCPUs (Intel Xeon).", "Our DFT code, r²SCAN DFPT Γ-point phonons, permittivity and Born charges with their ground state (66 atoms, 18 k-points, further k-points of its own for the field's response): 6.0 min on 16 vCPUs (Intel Xeon).", "pydefect, finite-size charge corrections, 844 runs: 2 to 5 s each on 4 vCPUs, summing to 36 min.", "Our DFT code, r²SCAN DFPT permittivity and Born charges with their ground state (66 atoms, 18 k-points, further k-points of its own for the field's response): 44 s on 16 vCPUs (Intel Xeon).", "Our DFT code, RPA@r²SCAN dielectric matrix at one q-point with its ground state (66 atoms, 2 k-points, 2,752 empty bands, 100 eV screening cutoff): 4.8 min on 16 vCPUs (Intel Xeon).", "Our DFT code, DD-RSH-CAM single point (66 atoms, 12 k-points): 3.5 min on 32 vCPUs (Intel Xeon).", "Its runs, timed or not, include those on the perfect crystal, and any on an element, but not those behind its hull of competing phases."]}}